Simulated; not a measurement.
{"formula": "Al4SiO8", "space_group": "C2/m", "property": "point defect", "of": {"defect": "Co on Al's site", "site": ["Al", "4i", 0.2415, 0, 0.6399]}, "method": {"name": "HSE06 supercell at one k-point, with the atoms held where r²SCAN left them after a search in PBEsol, and corrected for its size", "program": "VASP 6.6.1, with our DFT code for the band gap and the permittivities, and pydefect 0.10.1 for the correction", "known_error": "Twelve levels of V to Ni in five semiconductors, none an oxide or halide, lay 0.2 eV too near the valence band on average and up to 0.75."}, "notes": ["VASP then ran HSE06 on four of the defect's structures and on the perfect cell, with the atoms held. Those are the states that were stable in r²SCAN or might become so, with any other spin that lay lowest in PBEsol but that neither of the two could hold, and the hybrid hasn't tested any other charge. The valence-band top is the perfect cell's highest level, moved by r²SCAN's step from its k-point to the true top, and the gap of 6.6 eV is HSE06's by our DFT code.", "An electron that might trap itself beside it wasn't sought. Only the nearest neighbours are listed, so longer bonds may be left out.", "The remaining notes are on the crystal's structure and ground state.", "The gap in r²SCAN is typically 20 to 30% too narrow, by our tests."], "caution": "Some of these results are doubtful; see the notes after them.", "structure": {"cell": {"a": 11.779, "b": 2.854, "c": 9.036, "beta": 125.56}, "sites": [["Al", "4i", 0.2415, 0, 0.6399], ["Al", "4i", 0.4611, 0, 0.2804], ["Si", "2a", 0, 0, 0], ["O", "4i", 0.1116, 0, 0.6974], ["O", "4i", 0.1577, 0, 0.2116], ["O", "4i", 0.3558, 0, 0.5391], ["O", "4i", 0.4427, 0, 0.0728]], "relaxed_in": "r²SCAN", "starting_structure": "a calculated one from the Open Quantum Materials Database"}, "values": {"host_band_gap_eV": 6.63, "stable_charges": [1, 0, -1], "transition_levels": [{"charges": "+1/0", "above_valence_band_eV": 0.36, "below_conduction_band_eV": 6.27}, {"charges": "0/-1", "above_valence_band_eV": 2.69, "below_conduction_band_eV": 3.94}]}, "ground_state": {"method": "r²SCAN", "program": "our DFT code", "energy_above_hull_meV_per_atom": 61, "magnetic_order": "none"}, "notes_on_the_results": {"notes": ["Charges from +2 to −2 were calculated, in a supercell of 104 atoms whose images lie 10.7 Å apart. There, at one mean-value k-point, away from Γ, VASP relaxed 26 defect structures with PBEsol, and then, with r²SCAN, the best at each charge that the defect held. A relaxation stops, often at its first step in the second functional, once it is predicted to gain under 4 meV more in the first or 8 meV in the second, and that gain is counted. One that runs out of steps may have up to 50 meV left. The size correction (after Kumagai and Oba) uses a static permittivity of 7.1 to 10.0 by axis. Of two sites it is on the one that is lowest at a charge of 0, by 2.18 eV in PBEsol. Its other charges were started only there, and on another site its levels may differ.", "As the Fermi level rises through the gap, the defect's charge goes from +1 to 0, then −1. (+1/0) lies 0.36 eV above the valence-band top and 6.27 eV below the conduction-band bottom. (0/−1) lies 2.69 eV above the valence-band top and 3.94 eV below the conduction-band bottom.", "Counting from the valence-band top, the study from r²SCAN's energies, in the same gap, has (+1/0) at 1.08 eV; (0/−1) at 3.42 eV; (−1/−2) at 6.50 eV.", "At a charge of 0, it has 6 O at 1.88 to 1.96 Å, where Al had 6 O at 1.84 to 2.02 Å. At a charge of −1, with three unpaired electrons and 92% of the atoms' spin on one Co, it has 6 O at 1.97 to 2.16 Å, where Al had 6 O at 1.84 to 2.02 Å. At a charge of +1, with one unpaired electron and 88% of the atoms' spin on one Co, it has 6 O at 1.84 to 1.94 Å, where Al had 6 O at 1.84 to 2.02 Å.", "At a charge of −2 at least one starting structure didn't settle, or rearranged the whole cell, and is left out. Where Co has a partly filled d or f shell, its levels are less sure, since its structures and spins come from semilocal functionals, and a hybrid too can misplace such a shell.", "HSE06 often makes so wide a gap too narrow, by a few tenths of an eV or, in the widest, by over 2 eV, so levels may lie further from one edge or both than is given, and one just inside the true gap may be missed."]}, "run_times": {"this_property": ["Our DFT code, r²SCAN single point (13 atoms, 80 k-points): 5 s on 4 vCPUs (Intel Xeon 6975P-C).", "Our DFT code, HSE06 single point with band energies (13 atoms, 48 k-points, bands at 1 k-point): 3.9 min on 16 vCPUs (AMD EPYC).", "Our DFT code, r²SCAN single point with band energies (13 atoms, 144 k-points, bands at 4 k-points): 7 s on 4 vCPUs (AMD EPYC).", "Our DFT code, r²SCAN DFPT Γ-point phonons, permittivity and Born charges with their ground state (13 atoms, 80 k-points, further k-points of its own for the field's response): 16 s on 16 vCPUs (AMD EPYC).", "pydefect, finite-size charge corrections, 28 runs: 2 to 4 s each on 4 vCPUs, summing to 64 s.", "Its runs, timed or not, include those on the perfect crystal, and the semilocal search for the defect's structures."]}}